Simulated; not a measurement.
{"material": "amorphous B₄₅Si₃₂Zr₂₃ oxynitride with 20% N", "nominal_atomic_percent": {"B": 17.22, "N": 12.35, "O": 49.39, "Si": 12.24, "Zr": 8.8}, "how_its_cells_were_made": "The learned potential PET-MAD-S 1.6 cooled 6 melts of about 101 atoms (starting temperature 4000 to 4300 K) at 110 to 120 K/ps, with its pressure corrected to DFT's, to 45% of their starting temperature, and then to 300 K in a few ps. VASP, in r²SCAN+rVV10 without spin, then relaxed each glass's atoms and volume at 0 K. Springs kept the hot anions from pairing. So fast a quench leaves more disorder than a real glass has, and the composition may really crystallise or unmix.", "caution": "Some of these results are doubtful; see the notes after them.", "cell": "Number 3 of 6. One cell's values scatter about the glass's.", "atoms_in_the_cell": {"B": 17, "N": 13, "O": 50, "Si": 13, "Zr": 9}, "structure": {"method": "A learned potential's quench, last relaxed in r²SCAN+rVV10 by our DFT code.", "cubic_cell_side_angstrom": 10.787, "positions_angstrom": {"B": [[9.86, 2.36, 9.22], [6.9, 1.07, 2.2], [8.73, 7.49, 10.57], [3.59, 3.9, 8.6], [6.16, 0.94, 9.22], [10.41, 6.87, 8.79], [2.14, 9.91, 9.58], [10.71, 2.85, 6.98], [8.39, 6.78, 4.75], [0.51, 2.09, 2.59], [5.12, 7.32, 0.81], [2.56, 0.7, 1.58], [8.34, 3.21, 7.61], [8.23, 5.08, 3.2], [9.27, 9.09, 5.23], [3.87, 3.69, 6.21], [5.81, 3.1, 7.91]], "N": [[7.01, 3.68, 7.31], [0.18, 2.27, 8.28], [5.72, 8.45, 1.5], [4.09, 5.39, 3.15], [10.03, 7.57, 9.97], [3.62, 2.62, 5.3], [8.67, 8.07, 1.12], [8.24, 5.92, 5.9], [2.86, 2.76, 9.18], [4.51, 3.62, 7.48], [9.48, 3.61, 6.82], [9.13, 7.98, 4.56], [1.37, 5.83, 3.76]], "O": [[3.99, 7.69, 0.05], [1.53, 8.5, 5.4], [4.18, 7.24, 5.22], [0.45, 9.24, 2.48], [5.81, 2.24, 8.98], [3.22, 10.37, 2.02], [9.45, 4.76, 3.75], [9.11, 10.24, 5.78], [7.67, 1.71, 1.24], [9.99, 1.83, 2.31], [2.33, 1.05, 7.14], [7.69, 8.46, 7.52], [7.25, 10.6, 2.63], [4.9, 9.28, 6.74], [2.93, 7.84, 2.82], [6.48, 8.69, 4.84], [6.23, 6.27, 7.67], [5.59, 6.05, 0.84], [5.58, 8.4, 9.02], [7.72, 6.38, 3.55], [7.59, 7.07, 9.89], [1.67, 8.88, 10.31], [4.13, 9.77, 4.32], [6.04, 0.71, 5.5], [2.24, 5.98, 1.09], [1.48, 0.29, 9.47], [2.22, 0.61, 4.57], [3.25, 7.52, 7.84], [0.85, 3.16, 3.33], [5.75, 0.28, 10.36], [9.55, 5.97, 8.2], [3.31, 5.0, 5.87], [5.81, 5.08, 5.25], [1.92, 3.41, 0.84], [5.75, 1.69, 2.7], [6.85, 0.27, 8.24], [7.43, 4.29, 2.49], [8.57, 2.44, 8.72], [3.21, 1.21, 0.5], [0.89, 7.1, 8.18], [9.98, 2.4, 10.58], [4.55, 3.42, 0.54], [10.69, 4.88, 1.63], [0.84, 2.72, 5.95], [3.49, 5.13, 9.12], [0.22, 5.67, 6.06], [3.49, 9.83, 9.09], [1.44, 1.15, 2.14], [0.94, 5.25, 9.91], [9.55, 10.77, 0.38]], "Si": [[4.38, 5.66, 4.77], [9.25, 1.46, 0.92], [2.61, 6.27, 2.72], [4.27, 8.71, 8.14], [6.8, 5.23, 6.54], [6.89, 7.5, 8.52], [9.61, 5.32, 6.71], [1.13, 4.8, 0.63], [4.93, 8.69, 5.18], [0.22, 4.71, 3.26], [2.16, 1.78, 5.68], [1.75, 1.62, 8.54], [3.18, 2.78, 0.06]], "Zr": [[4.62, 1.03, 4.3], [1.99, 9.4, 3.66], [1.81, 6.77, 6.16], [7.47, 8.6, 2.63], [10.48, 9.07, 0.66], [4.59, 9.74, 0.44], [5.51, 4.46, 1.91], [7.15, 10.15, 6.57], [2.37, 6.7, 9.68]]}}, "density": {"method": "The volume that VASP's r²SCAN+rVV10 gave after the learned potential's quench.", "known_error": "It was 4% from the measured density (root mean square) in 45 oxide glasses and dense films.", "g_per_cm3": 3.11}, "thermal_conductivity": {"method": "Calculated by the harmonic theory of Allen and Feldman, in r²SCAN+rVV10 without spin, by our plane-wave PAW DFT code. That relaxed the cell's atoms again at its volume, to 0.003 eV/Å, and found its force constants by perturbation theory, at 500 eV and Γ. They were interpolated to 4×4×4 wavevectors, with the long-ranged forces of the Born charges. A mode's diffusivity sums its couplings to the others by the heat flux, and we gave that sum's delta function a Gaussian's standard deviation of 1.6 meV, which is four spacings of the lower half of the modes. The modes have Bose–Einstein statistics, and the structure is frozen at every temperature. Anharmonicity, the long free paths of sound waves, any electrons' heat and a film's interfaces are left out.", "known_error": "It usually reads low, and it failed its check on films. For about 55 bulk oxide glasses at room temperature, it gave a median 0.8 of the measured value, and 0.65 to 1.1 for eight in ten. About a quarter of those were measured as diffusivities, which we multiplied by our own heat capacities. For 19 oxide and nitride films the median was 0.8 too, but that range was 0.5 to 1.6, and it predicted the changes between one laboratory's films no better than assuming none. In–Zn and In–Ga–Zn oxides read 0.45 to 0.75, and no oxide of Hf or Zr could be checked. Other temperatures are nearly unchecked, and the cold values can be much lower still, as Si₃N₄'s was at 100 K.", "cautions": ["Some of these results are doubtful; see the notes after them."], "at_300_k_w_per_m_k": 0.739, "along_x_y_and_z_at_300_k_w_per_m_k": [0.813, 0.698, 0.706], "by_temperature_w_per_m_k": {"100 K": 0.376, "150 K": 0.513, "200 K": 0.61, "250 K": 0.682, "300 K": 0.739, "400 K": 0.822, "500 K": 0.878, "600 K": 0.917}, "notes_on_the_results": {"cautions": ["In this cell, some interpolated modes away from Γ are imaginary, and are left out."]}}, "dielectric_response": {"method": "Perturbation theory in r²SCAN+rVV10 by our DFT code, on a shifted 2×2×2 mesh, with the ions' part from the harmonic modes at Γ. One soft mode can dominate that part in a cell.", "known_error": "These weren't themselves checked against measurements. In 356 oxide cells both constants were a median 2% above those of a method in VASP, whose static constant erred by about 25% against measured oxides. That one was 1.6 to 1.8 times too high for five of nine films with much La or Zr, and only 0.4 to 0.6 of the four highest measured constants, those of Nb₂O₅, SrTa₂O₆, LaLuO₃ and a bismuth borate.", "electronic_dielectric_constant": 3.18, "static_dielectric_constant": 8.8, "mean_born_charges_e": {"B": 2.33, "N": -2.24, "O": -1.91, "Si": 3.36, "Zr": 4.62}}, "notes_on_the_results": {"caution": ["In this cell, as last relaxed in r²SCAN+rVV10 by our DFT code, boron has only two neighbours within 2 Å at 1 of 17 sites. The learned potential's fast quench often leaves such atoms, which a real glass needn't have. In r²SCAN+rVV10, cells with them typically have a harmonic mode at 1,800 to 2,100 cm⁻¹, which cells without them lack."]}, "run_times": ["r²SCAN+rVV10 relaxation, perturbation theory with a field and Allen–Feldman sums in our DFT code (102 atoms): 640 s on 16 vCPUs (AMD EPYC)."]}